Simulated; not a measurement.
{"formula": "YScGe2O7", "space_group": "C2", "property": "lattice thermal conductivity", "of": {"temperature_K": 600}, "method": {"name": "the phonons' Boltzmann equation with three-phonon, four-phonon and isotope scattering, and wave-like tunnelling between branches, on forces from r²SCAN", "program": "The DFT code, phono3py 4.13 and FourPhonon 1.3, with our own scripts for the force constants", "known_error": "In our tests near 300 K, some in PBEsol, crystals that were too anharmonic for this method or had imaginary modes came out at 0.3 to 4 times the measured value."}, "notes": ["Y and Sc are ordered here on sites with like surroundings, over which a real sample may mix them at random. The conductivity is the ordered model's. Scattering by disorder is left out, so the disordered alloy's may be several times lower, above all where it mixes unlike masses.", "An element's sites are numbered in the order in which the structure lists them.", "Wavevectors q are in the reciprocal axes of the conventional cell.", "The remaining notes are on the crystal's structure and ground state.", "The gap in r²SCAN is typically 20 to 30% too narrow, by our tests."], "caution": "Some of these results are doubtful; see the notes after them.", "values": {"conductivity_W_per_m_K": null}, "structure": {"cell": {"a": 6.824, "b": 8.824, "c": 4.885, "beta": 101.49}, "sites": [["Y", "2a", 0, 0, 0], ["Sc", "2a", 0, 0.6088, 0], ["Ge", "4c", 0.2279, 0.292, 0.4137], ["O", "2b", 0, 0.2335, 0.5], ["O", "4c", 0.1023, 0.7995, 0.2692], ["O", "4c", 0.214, 0.4584, 0.2174], ["O", "4c", 0.2384, 0.6359, 0.7938]], "relaxed_in": "r²SCAN", "starting_structure": "a calculated one from the Alexandria database"}, "ground_state": {"method": "r²SCAN", "program": "dft", "energy_above_hull_meV_per_atom": 7, "magnetic_order": "none"}, "notes_on_the_results": {"notes": ["The conductivity isn't settled, since the calculation gives its phonons a mean width of 11.2% of their frequencies, which is too wide for the method, whose limit is 8%. That width may be the method's error, since the crystal has stiff bonds, with phonons up to 942 cm⁻¹, and where such bonds swing, as in a molecular ion, this method can overstate four-phonon scattering. Without four-phonon scattering, whose calculated rates are unsure once they are so high, the mean width would be 5.4%. The fitted force constants give no imaginary phonon.", "The solution itself came to 1.67 W/(m K), as a mean over directions. That and the figures below may be far off, and count as no values. In our tests, crystals that were too anharmonic mostly came out at 0.4 to 0.9 times their measured conductivities, but CuI at 4 times. The force constants were fitted to the forces in 142 randomly displaced supercells, with Born charges found by perturbation theory with r²SCAN.", "By direction, the solution came to 1.87 W/(m K) along a, 1.40 along b and 1.74 along c.", "The heat capacity is 2.88 MJ/(m³ K). In displacements as large as classical thermal motion's, the cubic forces are 21% of the harmonic ones. The strongest bonds set that figure, which says little of a loosely held atom. Over all the modes, most of which carry little heat, the phonons' widths are on average 11.2% of their frequencies, and would be 5.4% without four-phonon scattering. Four-phonon collisions make 35% of the scattering of those that carry the heat.", "Half of the heat is carried by phonons below 73 cm⁻¹, and nine tenths below 406, in a spectrum that reaches 942 and whose widest gap runs from 603 to 710. Half is carried by free paths of over 2.7 nm, in modes that hold 1.0% of the heat capacity. Half is carried by phonons that are faster than 3.1 km/s, and half by those that live longer than 0.90 ps. These medians follow whichever modes still carry the heat, so more scattering can raise them.", "By frequency, in steps of 100 cm⁻¹ from zero, the shares of the heat are 58, 16, 9, 7, 3 and 4%, with 3% above 600. By branch, counted from the lowest at each wavevector, the first 6 carry 11, 36, 15, 3, 2 and 2%, and the other 27 together 32%.", "These are the 8 modes with the largest shares of the heat on this mesh of 770 wavevectors, each with its number of equivalent wavevectors, its frequency, speed and lifetime, and their joint share: branch 2 at q = (0, 0, 1/11), ×2, 24 cm⁻¹, 4.3 km/s, 22 ps, 5.3%; branch 3 at q = (0, 1/5, 0), ×2, 46 cm⁻¹, 5.9 km/s, 5.8 ps, 3.5%; branch 2 at q = (0, 1/5, 1/11), ×4, 34 cm⁻¹, 4.5 km/s, 5.2 ps, 2.9%; branch 2 at q = (1/7, 0, −1/11), ×2, 26 cm⁻¹, 3.1 km/s, 21 ps, 2.9%; branch 2 at q = (1/7, 0, 0), ×2, 30 cm⁻¹, 4.0 km/s, 10.0 ps, 2.5%; branch 2 at q = (0, 1/5, 0), ×2, 31 cm⁻¹, 4.0 km/s, 8.5 ps, 2.4%; branch 3 at q = (0, 0, 1/11), ×2, 42 cm⁻¹, 6.5 km/s, 3.8 ps, 2.2%; branch 2 at q = (1/7, 1/5, −1/11), ×4, 44 cm⁻¹, 4.1 km/s, 5.0 ps, 2.2%. The modes nearest Γ also stand for the longer waves that the mesh misses, so their shares, and those of the lowest frequencies, depend on the mesh. The four-phonon rates are sampled at random, so the lifetime and share of a mode that is scattered mostly that way can be far off.", "It would be 58% higher without four-phonon scattering, the same with one isotope of each element, and the same by relaxation times, which treat every collision as resisting the flow. Tunnelling between modes gives 48% of it, or 0.79 W/(m K), which is left out of the shares of the heat above. Our own correction for the longest sound waves, which phono3py's mesh samples poorly, gives 7% of the conductivity. In grains of 100 nm, whose walls scatter every phonon, it is 1.57 W/(m K), or 94% as much. That includes 0.80 W/(m K) of tunnelling, which was calculated again with the walls' scattering added to the modes' widths. Of the heat in those grains, tunnelling aside, half is carried below 89 cm⁻¹ and nine tenths below 429, and the lowest three branches carry 56%. With tunnelling, the conductivity within such a grain is 1.76 W/(m K) along a, 1.33 along b and 1.60 along c. Tunnelling isn't calculated again for the mean values without four-phonon scattering and with one isotope of each element, but is held at 0.79 W/(m K).", "By the fitted force constants, the lowest optical mode at Γ is 91 cm⁻¹, with 53% of its kinetic energy on O (37% on O1 and 10% on O2), 34% on Y and 12% on Ge; and the lowest mode of the waves that double the cell, at q = (1/2, 1/2, 1/2), is 42 cm⁻¹, with 67% of its kinetic energy on O (45% on O1), 16% on Y and 13% on Ge. A mode can be low because its atoms are heavy, so these shares needn't show which atom is held most loosely.", "At 600 K its phonons are strongly damped. Heat then also shifts their frequencies, which is left out, and can change the value by a third or more. The widths and the four-phonon share may be too high, and the conductivity too low, since the crystal has stiff bonds, with phonons up to 942 cm⁻¹, and where such bonds swing, as in a molecular ion, this method can overstate four-phonon scattering.", "A separate calculation of its harmonic spectrum, by frozen waves, found no imaginary mode at its own wavevectors."]}, "run_times": {"this_property": ["Drawing of randomly displaced supercells: 2 s on 4 vCPUs (Intel Xeon).", "r²SCAN single point, 38 runs: from 7 s (55 atoms, 2×2×2 k-mesh) to 13 s (55 atoms, 9 k-points) on 16 vCPUs (AMD EPYC), summing to 5.8 min.", "r²SCAN single point, 108 runs: from 10 s (33 atoms, 6 k-points) to 28 s (33 atoms, 18 k-points) on 4 vCPUs (AMD EPYC), summing to 32 min.", "r²SCAN DFPT permittivity and Born charges with their ground state (11 atoms, 75 k-points, further k-points of its own for the field's response): 11 s on 16 vCPUs (AMD EPYC).", "phono3py and FourPhonon, phonon Boltzmann transport with three-phonon scattering and randomly sampled four-phonon processes, after a fit of force constants to given forces (11 atoms, 770 three-phonon q-points): 6.6 min on 16 vCPUs (AMD EPYC).", "Together these used 5.4 vCPU-hours."]}}